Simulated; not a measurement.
{"property": "hyperfine couplings of a paramagnetic defect, as ESR and ENDOR would see them", "host": "zinc-blende GaP", "formula": "GaP", "defect": "O on a site of P next to Zn on a site of Ga", "symbol": "O_P–Zn_Ga", "charge": -1, "spin_S": "1/2", "method": "Every coupling is calculated by DFT, and not measured, in the plane-wave PAW program VASP 6.6.1 (a patched build), with the tensors as in Szász, Hornos, Marsman and Gali (Phys. Rev. B 88, 075202). Each is under its method's name: the screened hybrid HSE06; DD-PBE0, an unscreened hybrid with a share of 1/ε∞ = 0.107 of exact exchange (with ε∞ from r²SCAN in our DFT code); the meta-GGA r²SCAN; or the GGA PBEsol. With less exact exchange a trapped carrier tends to spread further. The cell has 216 sites, on r²SCAN's lattice from our DFT code, with one mean-value k-point, a cutoff of 400 eV and the PAW files Ga_GW, O, P_GW and Zn_GW. The starting structure and the spin came from an earlier search over sites, shapes and spins, in r²SCAN and HSE06 in our DFT code. HSE06 relaxed it at that spin, aiming at forces under 0.05 eV/Å. Each method was then made self-consistent at that one structure and spin, from HSE06's orbitals. To show the one k-point's error, which is probably smaller in the hybrids, PBEsol was also run on a 2×2×2 Monkhorst–Pack mesh. The contact term includes VASP's perturbative term for the core's polarisation at O, which VASP finds with a GGA's potential in every method. It leaves out the frozen core's polarisation at Ga, P and Zn. No quadrupole coupling is given for Ga, as the field gradient there depends too much on the PAW file or on spin–orbit coupling. The calculation is scalar-relativistic, with no spin–orbit coupling, and so has no g shift and no orbital term. It has no vibrations either. Nuclear spins, moments and abundances are from EasySpin's table, after Stone (IAEA INDC(NDS)-0658 and 0650). For Zn the quadrupole moment is from Stone's later table (INDC(NDS)-0833).", "lab_check": "For nuclei other than transition-metal guests' own, the method passed its check against 73 measured couplings of 45 centres: HSE06's median error in a coupling's size was 7%, with 65 within 30%. DD-PBE0's was 7%, r²SCAN's 10% and PBEsol's 19%. HSE06's median error in 16 measured quadrupole couplings' sizes was 8%, and 58 of 71 centres had the point group of their source's model. Signs weren't checked, and many of the measured values were read from abstracts or from others' tables. Another 8 measured centres have no finished calculation.", "known_error": "In tests in HSE06 on a few centres, the largest coupling of the atom with the most spin changed by up to 7% in a cell twice as large (5 centres, in SiC, AlN, Si₃N₄ and HfO₂), by up to 3% with a higher cutoff and finer grids (9 centres), and by under 1% when relaxed further (10). In the first two of those tests, weaker couplings changed by up to 11% and 6%. All of those were at the Γ point. For five more centres in smaller cells of InGaZnO₄, In₂O₃ and ZnO, three of them at a mean-value point, the higher cutoff and finer grids changed none by over 4%. In narrower gaps the spin reaches further, and the errors are larger: for Se⁺ in Si, in PBEsol, 512 sites on a mesh changed the nearest Si's coupling by about 20%, and a weaker one by over a factor of two. Each PAW file was tested on a few small radicals or free ions, against all-electron X2C in PySCF in the same functional, with the coupling's operator by our own code. Each isotope below has VASP's error in a for the worst test with s-like spin, and for the worst with pure p or d spin, whose a comes from polarisation alone, where there was such a test. Those errors are percentages of the all-electron HSE06 value, and a positive one lies on the side away from zero. With p or d spin, much of r²SCAN's and PBEsol's difference from HSE06 in a is this error in the core's treatment, so b and the atoms' spins compare the functionals more fairly. The field gradients weren't tested in that way. Quadrupole couplings of B, Zn, Ga, Ge and In may be somewhat off. Searching 61 defects again, with three times the random moves, found a lower state at 7 of their 183 stable charges (4%).", "definitions": "Couplings are for H = S·A·I, with the state's whole spin S, and include the sign of the isotope's magnetic moment. The isotropic part a is the contact term. The axial part b is half of the dipolar principal value of largest size, so an axial tensor has a + 2b along its axis and a − b across it. At g = 2, 28.0 MHz splits a line by 1 mT. Vzz is the electric field gradient's principal value of largest size, and η is |Vxx − Vyy|/|Vzz|. In the methods other than HSE06, b and Vzz are from the principal values whose axes lie nearest to HSE06's. An atom's spin is the net spin, in electrons, of all the space that is nearer to it than to any other atom, so a vacancy's is shared among its neighbours. The parts by angular momentum are those within its PAW sphere, which misses much of a diffuse orbital and can take in some of a neighbour's. Places are in Å from the defect's middle. They and the axes are in the Cartesian frame of the primitive cell below. A small v is a vacancy.", "notes": ["In the search this charge was never the lowest, at any Fermi level in the gap, so it would be seen only out of equilibrium, as after light or irradiation."], "structure_in_HSE06": {"in_words": "One O lies 0.49 Å from a 4-fold site of P, with 2 Ga at 1.94 Å and 1 Zn at 2.12 Å. One Zn lies on a 4-fold site of Ga, with 1 O at 2.12 Å and 3 P at 2.38 to 2.40 Å. Those two atoms are 2.12 Å apart.", "atoms_as_element_x_y_z_spin": ["O -0.52 0.77 -0.52 0.10", "Zn 0.52 -0.77 0.52 0.02", "Ga 0.53 1.69 -1.88 0.02", "Ga -1.88 1.69 0.53 0.02", "P 1.98 0.40 1.98 0.00", "P 1.92 -2.27 -0.73 0.01", "P -0.73 -2.27 1.92 0.01", "Ga -2.03 -0.96 -2.03 0.39"]}, "spin_on_all_atoms_by_element": {"HSE06": {"Ga": 0.57, "O": 0.1, "P": 0.31, "Zn": 0.02}, "DD-PBE0": {"Ga": 0.55, "O": 0.1, "P": 0.33, "Zn": 0.02}, "r²SCAN": {"Ga": 0.56, "O": 0.1, "P": 0.32, "Zn": 0.02}, "PBEsol": {"Ga": 0.53, "O": 0.1, "P": 0.34, "Zn": 0.02}, "PBEsol on the mesh": {"Ga": 0.53, "O": 0.1, "P": 0.34, "Zn": 0.03}}, "isotopes": {"¹⁷O": {"I": "5/2", "γ/2π_MHz/T": -5.774, "Q_barn": -0.0256, "natural_abundance_percent": 0.038, "tests_on_radicals": {"with s-like spin": {"all_electron_a_in_HSE06_MHz": -275, "VASP's_error_percent": {"HSE06": 3, "r²SCAN": 15, "PBEsol": 6}}, "with pure p spin": {"all_electron_a_in_HSE06_MHz": -58.8, "VASP's_error_percent": {"HSE06": 5, "r²SCAN": 69, "PBEsol": 19}}, "VASP's_error_in_b_in_HSE06_percent": 2}}, "⁶⁷Zn": {"I": "5/2", "γ/2π_MHz/T": 2.669, "Q_barn": 0.122, "natural_abundance_percent": 4.1, "tests_on_radicals": {"with s-like spin": {"all_electron_a_in_HSE06_MHz": 577, "VASP's_error_percent": {"HSE06": -2, "r²SCAN": -1, "PBEsol": 0}}, "VASP's_error_in_b_in_HSE06_percent": 3}}, "⁶⁹Ga": {"I": "3/2", "γ/2π_MHz/T": 10.248, "Q_barn": 0.171, "natural_abundance_percent": 60.108, "tests_on_radicals": {"with s-like spin": {"all_electron_a_in_HSE06_MHz": 1783, "VASP's_error_percent": {"HSE06": 1, "r²SCAN": -4, "PBEsol": 1}}, "with pure p spin": {"all_electron_a_in_HSE06_MHz": -310, "VASP's_error_percent": {"HSE06": 6, "r²SCAN": 39, "PBEsol": 2}}, "VASP's_error_in_b_in_HSE06_percent": 3}}, "³¹P": {"I": "1/2", "γ/2π_MHz/T": 17.251, "natural_abundance_percent": 100.0, "tests_on_radicals": {"with s-like spin": {"all_electron_a_in_HSE06_MHz": 1159, "VASP's_error_percent": {"HSE06": 2, "r²SCAN": -4, "PBEsol": 3}}, "with pure p spin": {"all_electron_a_in_HSE06_MHz": 131, "VASP's_error_percent": {"HSE06": 14, "r²SCAN": -21, "PBEsol": 31}}, "VASP's_error_in_b_in_HSE06_percent": -1}}}, "about_the_shells": "No symmetry was imposed on the runs. The approximate point group has those of the crystal's operations that keep the nearby atoms within 0.07 Å (0.2 Å in a flexible network, if its bonds match), and the main spins and their couplings within 15%, in HSE06 or on a mesh if one was run. Spins and tensors are averaged over it, since the supercell and its k-point often have less symmetry than the defect. Where they split like nuclei by more than that, the group found is too low. A shell is the nuclei of one element that lie about as far from the defect's middle and whose principal values match within about 5% of the largest, by symmetry or by chance. Its values are their mean, and its place, neighbours and axis are those of one of them. Only the defect's own atoms, those with the most spin and the most strongly coupled are given, and none that lies nearly as close to the defect's image in the next cell. The values are for one frozen structure, whose spin can be gathered on fewer atoms than ESR finds. A real centre that hops or tunnels between like distortions shows their average, and one on another of the host's sites may differ.", "approximate_point_group": "Cs", "shells": [{"nucleus": "¹⁷O", "count": 1, "role": "the defect's own", "place_Å": "-0.52 0.77 -0.52", "from_the_nearest_atom_with_the_most_spin_Å": 2.75, "neighbours": "2 Ga at 1.94 Å and 1 Zn at 2.12 Å", "spin_on_each_atom": {"HSE06": 0.102, "DD-PBE0": 0.101, "r²SCAN": 0.102, "PBEsol": 0.1, "PBEsol on the mesh": 0.103}, "spin_in_its_sphere_in_HSE06": {"s": 0.019, "p": 0.038}, "isotropic_a_MHz": {"HSE06": -177, "DD-PBE0": -179, "r²SCAN": -176, "PBEsol": -180, "PBEsol on the mesh": -180}, "core's_part_of_a_in_HSE06_MHz": 3.05, "axial_b_MHz": {"HSE06": -8.43, "DD-PBE0": -8.1, "r²SCAN": -8.62, "PBEsol": -7.28, "PBEsol on the mesh": -7.82}, "principal_values_in_HSE06_MHz": [-194, -168, -168], "axis_of_b_in_HSE06": "0.61 0.52 0.61", "quadrupole_coupling_eQVzz/h_MHz": {"HSE06": 5.41, "DD-PBE0": 5.11, "r²SCAN": 5.16, "PBEsol": 4.72, "PBEsol on the mesh": 4.75}, "η_in_HSE06": 0.61}, {"nucleus": "⁶⁷Zn", "count": 1, "role": "the defect's own", "caution": "Some of these results are doubtful; see the notes after them.", "place_Å": "0.52 -0.77 0.52", "from_the_nearest_atom_with_the_most_spin_Å": 3.61, "neighbours": "1 O at 2.12 Å and 3 P at 2.38 to 2.40 Å", "spin_on_each_atom": {"HSE06": 0.021, "DD-PBE0": 0.022, "r²SCAN": 0.019, "PBEsol": 0.024, "PBEsol on the mesh": 0.026}, "spin_in_its_sphere_in_HSE06": {"s": 0.001, "p": 0.005}, "isotropic_a_MHz": {"HSE06": 2.08, "DD-PBE0": 3.07, "r²SCAN": 2.5, "PBEsol": 3.56, "PBEsol on the mesh": 8.4}, "axial_b_MHz": {"HSE06": 0.79, "DD-PBE0": 0.9, "r²SCAN": 0.78, "PBEsol": 1.01, "PBEsol on the mesh": 0.99}, "principal_values_in_HSE06_MHz": [3.67, 1.41, 1.17], "axis_of_b_in_HSE06": "0.62 -0.47 0.62", "quadrupole_coupling_eQVzz/h_MHz": {"HSE06": 8.16, "DD-PBE0": 8.0, "r²SCAN": 8.43, "PBEsol": 7.7, "PBEsol on the mesh": 7.4}, "η_in_HSE06": 0.64, "notes_on_the_results": {"caution": ["Between the one k-point and the mesh, PBEsol differs by over a third in this shell's largest hyperfine coupling, so every method is rough there."]}}, {"nucleus": "⁶⁹Ga", "count": 1, "role": "the one with the most spin in HSE06", "place_Å": "-2.03 -0.96 -2.03", "neighbours": "3 P at 2.38 to 2.39 Å", "spin_on_each_atom": {"HSE06": 0.386, "DD-PBE0": 0.35, "r²SCAN": 0.373, "PBEsol": 0.306, "PBEsol on the mesh": 0.308}, "spin_in_its_sphere_in_HSE06": {"s": 0.139, "p": 0.184, "d": -0.003}, "isotropic_a_MHz": {"HSE06": 2214, "DD-PBE0": 1986, "r²SCAN": 2130, "PBEsol": 1651, "PBEsol on the mesh": 1661}, "axial_b_MHz": {"HSE06": 73.6, "DD-PBE0": 67.5, "r²SCAN": 73.2, "PBEsol": 59.1, "PBEsol on the mesh": 59.6}, "principal_values_in_HSE06_MHz": [2361, 2140, 2140], "axis_of_b_in_HSE06": "0.58 0.57 0.58"}, {"nucleus": "⁶⁹Ga", "count": 2, "place_Å": "-4.82 -3.71 -2.09", "from_the_nearest_atom_with_the_most_spin_Å": 3.92, "neighbours": "4 P at 2.35 to 2.37 Å", "spin_on_each_atom": {"HSE06": 0.027, "DD-PBE0": 0.026, "r²SCAN": 0.026, "PBEsol": 0.025, "PBEsol on the mesh": 0.025}, "spin_in_its_sphere_in_HSE06": {"s": 0.009, "p": 0.01, "d": 0.004}, "isotropic_a_MHz": {"HSE06": 146, "DD-PBE0": 148, "r²SCAN": 146, "PBEsol": 143, "PBEsol on the mesh": 130}, "axial_b_MHz": {"HSE06": 5.72, "DD-PBE0": 5.34, "r²SCAN": 5.86, "PBEsol": 4.74, "PBEsol on the mesh": 4.69}, "principal_values_in_HSE06_MHz": [157, 141, 139], "axis_of_b_in_HSE06": "0.38 0.35 0.86"}, {"nucleus": "³¹P", "count": 2, "place_Å": "-0.74 -2.36 -3.45", "from_the_nearest_atom_with_the_most_spin_Å": 2.38, "neighbours": "4 Ga at 2.35 to 2.38 Å", "spin_on_each_atom": {"HSE06": 0.06, "DD-PBE0": 0.059, "r²SCAN": 0.059, "PBEsol": 0.054, "PBEsol on the mesh": 0.055}, "spin_in_its_sphere_in_HSE06": {"s": 0.006, "p": 0.02, "d": 0.004}, "isotropic_a_MHz": {"HSE06": 114, "DD-PBE0": 104, "r²SCAN": 118, "PBEsol": 88.5, "PBEsol on the mesh": 80.8}, "axial_b_MHz": {"HSE06": 14.4, "DD-PBE0": 14.1, "r²SCAN": 14.1, "PBEsol": 12.5, "PBEsol on the mesh": 13.3}, "principal_values_in_HSE06_MHz": [143, 102, 97.4], "axis_of_b_in_HSE06": "-0.49 0.61 0.62"}, {"nucleus": "⁶⁹Ga", "count": 1, "place_Å": "-4.81 -0.99 -4.81", "from_the_nearest_atom_with_the_most_spin_Å": 3.94, "neighbours": "4 P at 2.36 to 2.37 Å", "spin_on_each_atom": {"HSE06": 0.023, "DD-PBE0": 0.022, "r²SCAN": 0.022, "PBEsol": 0.021, "PBEsol on the mesh": 0.023}, "spin_in_its_sphere_in_HSE06": {"s": 0.007, "p": 0.009, "d": 0.004}, "isotropic_a_MHz": {"HSE06": 116, "DD-PBE0": 111, "r²SCAN": 111, "PBEsol": 96.1, "PBEsol on the mesh": 121}, "axial_b_MHz": {"HSE06": 5.16, "DD-PBE0": 4.79, "r²SCAN": 5.23, "PBEsol": 4.22, "PBEsol on the mesh": 4.36}, "principal_values_in_HSE06_MHz": [126, 112, 110], "axis_of_b_in_HSE06": "0.39 0.83 0.39"}, {"nucleus": "³¹P", "count": 1, "place_Å": "-3.44 0.35 -3.44", "from_the_nearest_atom_with_the_most_spin_Å": 2.39, "neighbours": "4 Ga at 2.35 to 2.39 Å", "spin_on_each_atom": {"HSE06": 0.056, "DD-PBE0": 0.055, "r²SCAN": 0.056, "PBEsol": 0.052, "PBEsol on the mesh": 0.052}, "spin_in_its_sphere_in_HSE06": {"s": 0.005, "p": 0.019, "d": 0.004}, "isotropic_a_MHz": {"HSE06": 92.6, "DD-PBE0": 80.7, "r²SCAN": 93.8, "PBEsol": 62.2, "PBEsol on the mesh": 73.6}, "axial_b_MHz": {"HSE06": 13.9, "DD-PBE0": 14.0, "r²SCAN": 13.9, "PBEsol": 13.1, "PBEsol on the mesh": 12.3}, "principal_values_in_HSE06_MHz": [120, 80.5, 76.9], "axis_of_b_in_HSE06": "0.62 -0.47 0.62"}, {"nucleus": "³¹P", "count": 2, "place_Å": "-6.19 -5.08 -0.73", "from_the_nearest_atom_with_the_most_spin_Å": 6.0, "neighbours": "4 Ga at 2.36 to 2.37 Å", "spin_on_each_atom": {"HSE06": 0.018, "DD-PBE0": 0.018, "r²SCAN": 0.02, "PBEsol": 0.019, "PBEsol on the mesh": 0.019}, "spin_in_its_sphere_in_HSE06": {"s": 0.003, "p": 0.008}, "isotropic_a_MHz": {"HSE06": 67.8, "DD-PBE0": 71.2, "r²SCAN": 74.0, "PBEsol": 77.3, "PBEsol on the mesh": 68.5}, "axial_b_MHz": {"HSE06": 5.07, "DD-PBE0": 5.1, "r²SCAN": 5.32, "PBEsol": 4.83, "PBEsol on the mesh": 5.47}, "principal_values_in_HSE06_MHz": [77.9, 63.4, 62.0], "axis_of_b_in_HSE06": "0.55 0.60 -0.58"}], "agreement_between_methods": {"about": "Each is against HSE06. The overlap is 1 − Σ|s − s′|/Σ(|s| + |s′|) over all atoms, and is 1 where their spins are the same. The counts and the mean are over the shells above that have a principal value of 5 MHz or more in HSE06, and the mean is of the changes' sizes, in the principal value whose axis lies nearest to that of HSE06's largest.", "DD-PBE0": {"overlap_of_the_atoms'_spins": 0.96, "shells_with_the_same_sign_of_a": "7 of 7", "same_strongest_shell": true, "mean_change_in_the_largest_principal_value_percent": 5}, "r²SCAN": {"overlap_of_the_atoms'_spins": 0.98, "shells_with_the_same_sign_of_a": "7 of 7", "same_strongest_shell": true, "mean_change_in_the_largest_principal_value_percent": 3}, "PBEsol": {"overlap_of_the_atoms'_spins": 0.9, "shells_with_the_same_sign_of_a": "7 of 7", "same_strongest_shell": true, "mean_change_in_the_largest_principal_value_percent": 15}}, "host_crystal": {"space_group": "F-43m", "primitive_cell_Å": ["2.7260 -2.7260 0.0000", "-2.7260 0.0000 -2.7260", "2.7260 2.7260 0.0000"], "supercell_matrix": [[-3, -6, -3], [-3, 0, 3], [-3, 0, -3]], "nearest_image_Å": 16.4}, "run_times": ["a rough start in PBEsol or PBEsol+U, an HSE06 relaxation, and the couplings in HSE06 and then in the three other methods, and in PBEsol on a mesh, in VASP (216 atoms): 12,105 s on 32 vCPUs (Intel Xeon)."]}